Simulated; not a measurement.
{"film": "Ni", "face": "Ni(111)", "precursor": "NiCl2", "co_reactants": ["AlH3(N(CH3)3)"], "about": "A calculated cycle of thermal atomic layer deposition (ALD), in growth on one face of the film itself, so it says nothing of nucleation on another material. Its values are calculated, and use a measurement only where they say so. The precursor and the process may never have been tried, and volatility wasn't calculated. * marks an adsorbed species, (g) a gas and (s) a solid. Formulas show which atoms are joined, and no multiple bonds.", "caveat": "In rev-vdW-DF2's tests of this slab with Cl, CO and an adatom, a finer k-mesh than the energies' moved an energy of adsorption by up to 0.01 eV (0.8%), a wider cell (where the site was the same) by 0.007 eV (0.4%), and more held layers by 0.01 eV (0.6%), where the percentages are of those energies' mean size. r²SCAN+rVV10 makes the clean slab a stronger magnet than rev-vdW-DF2 does (0.81 μB an atom against 0.65), and can stand apart on it: counted from CH₄ and H₂, it puts a C atom 0.48 eV higher, against at most 0.13 on the pure metals without spin.", "series": ["Thermal ALD on Ni(111) with AlH3(N(CH3)3), in which the metal's precursor changes", "Thermal ALD on Ni(111) from NiCl2, in which the co-reactant changes", "Thermal ALD from NiCl2 and AlH3(N(CH3)3), in which the film or its face changes"], "conditions": "NiCl2 at 10 Pa for 2 s, then AlH3(N(CH3)3) at 100 Pa for 10 s, each followed by 5 s in vacuum. Single NiCl2 units are in equilibrium with larger molecules, which are taken to land as such units with no barrier.", "method": {"slab": "The slab was cut from the crystal at rev-vdW-DF2's lattice (a = 3.497 Å), and is 6.1 Å thick, with its lowest 50% of atoms held. It's a magnet in rev-vdW-DF2, with up to 0.7 μB on an atom, and the learned potentials that proposed its structures take no spin.", "dft": "Plane-wave PAW DFT in our DFT code. Each adsorbed fragment and each step was calculated alone on a slab about 11 to 14 Å wide. Learned potentials proposed poses and paths, and rev-vdW-DF2 gave the structures and the adsorbates' harmonic vibrations. r²SCAN+rVV10, optB88-vdW and RPBE are single points on those. optB88-vdW is close kin to rev-vdW-DF2, so their agreement shows little. RPBE has no dispersion, and can leave a molecule unbound on those structures, which acts as a false barrier to its landing, so its kinetics means little for bulky precursors.", "network": "The steps were listed by rule: the loss of each ligand, the scissions of small fragments, chosen transfers of H and of ligands, and the ways to volatile products. A step outside that list may be faster. A metal complex or silane that any of our cycles doses is taken only in the pose in which it lands, even where a step makes it on the face. Some have a form that is lower by 0.2 to about 2 eV, so such a step can be far too slow. A larger ligand breaks down only by the one or two routes that a rough search with the learned potential PET-MAD found easiest, and takes H in one order. That choice matters: for one Ru precursor, adding other cycles' carbon fragments cut the growth 7 to 600 times, and the precursor's own deposition thousands of times. The co-reactant by itself runs on all this cycle's steps, which depend on the precursor's ligands, so its own deposit, and whether growth counts as self-limited, can differ greatly between cycles on one face.", "rates": "Harmonic transition-state theory, on the adsorbates' own modes less a saddle's lowest, with those under 50 cm⁻¹ raised to that, and ideal gases with their full entropy. There's no tunnelling, and equivalent paths count once. Diffusion and a molecule's landing in its adsorbed state are assumed to have no barrier. An atom joins or leaves a solid, with no barrier, as a bare adatom. On a flat face a lone one usually lies well above the solid, so the last ligand may leave more easily at a real step or island. A metal atom can also do so with one of the face's O, as at a kink, and in a further run with one halogen. Either can give etching, which may or may not be real. Where DFT's layers of a compound film's own elements, or of Al or Zn, gather into islands, atoms also pass straight between those and the solids, which can speed etching as well as growth, though a step's values are a lone adatom's. Other atoms first have to leave theirs.", "simulation": "Our own mean-field rate equations, with 15 sites a nm² and nothing fitted to measurements, ran from the clean face for up to 100 cycles. Residues can go on building up for thousands, so even a growth that isn't marked as still changing may later fall, or stop. By-products never return, one with a metal, Si or B but no C or H leaves no faster than its vapour pressure in that functional allows (where it isn't also a reactant, and the calculated solids and 100 Pa of O2 can make it up; RPBE's is often many powers of ten above the others', and can give false etching), and the face keeps its structure. In a cycle, residues stay on top and block the face, and a solid that their chemical potentials favour is only noted. The precursor was also run by itself, on the steps that all its cycles on this face share, and once more with its metal's carbides, nitrides, oxides and phosphides free to grow and one atomic layer of the film within reach. Any carbon of its own can also become graphite, with no barrier, in a third such run, and in no other. In those three its own O, and its N except on a nitride, are crowded as its other fragments are. No other solid has a surface of its own, so the model can miss the growth of an oxide that ends a real window. The cycles ended sooner only where they repeated exactly, or were very slow to integrate. Any others are marked as still changing if their deposit varied by over 5% plus 0.005 atoms a nm² in the last 30, unless they swing. A swing's mean can depend on the time steps. Bare foreign adatoms that are under 1e-20 a site name no solid, unless the face also holds islands of them, or bare carbon chains.", "crowding": "A fragment's binding weakens as in DFT's layers of it, or of one with the same two or more atoms other than H, and steeply beyond the densest, which a small cell can make too sharp for a large ligand. Any other, and NH3, is raised by the layer's spreading pressure times its van der Waals footprint, and if it's volatile by at most its binding. Any attraction in DFT's layers is left out, unless single atoms gather into islands. A gas with a calculated vapour pressure counts as volatile above 1e-4 Pa, a sharp switch that can itself start or stop the growth. Only this cycle's own layers lend their curves, so another cycle on this face may crowd the same fragment differently. A molecule that may lie on top of the layer takes almost no room, so one that evaporates slowly can pile up past a layer. A metal complex's saddle is raised as its reactants are, and any other by the mean of its two sides. There are no hydrogen bonds between unlike species, so NH3 and H2O are hindered too much. In 5678 of our rev-vdW-DF2 calculations of a fragment or a saddle in a layer of another, made after this rule was chosen, the mean rise was 0.52 eV, and 0.80 eV by this rule, whose mean error was 0.50 eV (77% of the rises' mean size). 40% of those layers were of O, CO, Cl or F, and 75% on pure metals. A full layer can jam, since a step's products need their whole size in it, which can give a false lack of growth. Growth can be very sensitive to those sizes: making one residue 7% smaller cut one cycle's a hundredfold, and giving fragments that differ only in H their own sizes, in place of one, moved some onsets by over 200 K, in several functionals alike. The model also assumes that H crowds only H, that bare metal atoms crowd only each other, that a co-reactant's own O, N, halogen, Si, B, Al or Zn species crowd only each other (but for O beside a halide or oxide precursor), and that all the rest crowd each other. In DFT's layers those groups do crowd each other. The assumption stands in for a real layer's defects and for reactions on top of it, so the groups' amounts can add up to more than a real face holds. One further run has a single group. Where a layer was calculated in two cells, and its lone fragment binds more strongly in the wider one than in the narrower, that gain is left out, as is any smaller repulsion. Once off its Al, the alane's amine is crowded with the precursor's residues, on its own layer's curve, but is raised by at most its binding."}, "checks_against_measurements": ["This model missed our pass mark against published processes (70% of each outcome right, and temperatures within 50 K, better than guessing their median and 75% in order). So did an earlier version, whose cases guided its changes. It ran at its own doses, on flat faces, and is fitted to no case, but wasn't built blind to any. Growth counted, self-limited or not, at any temperature that the paper tried, unless one foreign solid stayed favoured. The figures are rev-vdW-DF2's. Its new cases are too few for a pass. Of 6 processes that grew the metal, it grew it in 3, but all of those are just old cases with one more dose. In 6 that grew an oxide or a nitride, it grew no metal, but nothing else either. For 7 precursors, its temperatures of decomposition were a mean 219 K from the published ones (42% of the absolute temperature; +162 K with its sign), or 120 K (23%; +40 K) if their carbon can become graphite, against 85 K for guessing their median. Many of the published ones are only upper bounds, and one is disputed. On the old cases, which are no test of the changes, it grew the metal in 19 of the 24 that did (RPBE in 4, and rev-vdW-DF2 in 2 if every adsorbate crowds every other), and wrongly in 3 of the 11 that didn't. It was off by 78 K (16%; +58 K) in 18 lowest reported temperatures of growth, against 47 K for guessing, and by 267 K (50%; +255 K) in 8 of decomposition, or 126 K (24%; +37 K) with graphite, against 86 K. Temperatures outside 50 to 650 °C count as those ends, and without graphite 9 of the 15 precursors didn't decompose below 650 °C. Most of the processes that grew the metal burn the ligands of Ru, Rh or Ir, and none confirms the model's growth from a chloride, or of a silicide or an aluminide.", "The model also missed our pass mark on published processes for Co, Cu, Ni, Pt, W and four nitrides, with no silicide or aluminide among them. They were listed beforehand, but the model was then changed after runs on closely related cycles, and a few weren't calculated. In rev-vdW-DF2 it grew the metal in 13 of 15 that did (7 if every adsorbate crowds every other, and 4 in RPBE), though two of those were only a Cu precursor's own decomposition. The count stayed at 13 until more of nitrogen's steps were added, which made it 14, but that came after these results had been seen, so the gain is no test. It grew the metal in just 2 of 12 more that had been set aside as poorer tests. It grew a conducting nitride in 2 of 10 that did, and only from 450 °C. Of 28 that gave an oxide, another nitride or nothing, it wrongly grew the conductor in 11 (4 with that crowding), and nothing in 14. With O₂ or O₃ as the only co-reactant, all 12 processes of Co, Cu, Ni and W really gave oxides, but it gave the metal in 7. It was off by a mean 122 K (23% of the absolute temperature; +89 K with its sign) in 11 lowest reported temperatures of growth, most of all on the nitrides, against 79 K for guessing their median. In 11 temperatures of decomposition, many only bounds and none on Cu or Ni, it was off by 264 K (51%; +264 K), or 135 K (26%; +84 K) with graphite, against 66 K. Those figures count as 650 °C the 2 that didn't grow below that, and the 7 that didn't decompose (1 with graphite).", "Against the tabulated enthalpies of 26 whole reactions of 12 precursors (halides, carbonyls and RuO₄), for each molecule of precursor, the mean absolute error was 1.57 eV (47% of the mean size) in rev-vdW-DF2, 1.59 (47%) in r²SCAN+rVV10, 1.94 (57%) in optB88-vdW and 1.76 (52%) in RPBE. Every one was too far uphill in every method, so the methods' spread doesn't show this error. VASP repeated three of them in all but RPBE, and was a further 0.05 to 0.36 eV uphill (2% to 13% of the error). In rev-vdW-DF2, 93 differences between them of over 0.3 eV (5.1 on average) were 15% off, and 95% had the right sign. So rev-vdW-DF2 missed our pass mark (0.5 eV and 15%). For 3 that burn two precursors' ligands, the mean absolute error was 5.53 eV (8.9% of the mean size) in rev-vdW-DF2, 4.46 (7.1%) in r²SCAN+rVV10, 5.67 (9.1%) in optB88-vdW and 4.88 (7.8%) in RPBE. So rev-vdW-DF2 missed our pass mark (the same).", "Against 15 barriers of small molecules on Ru, Rh, Ir and NiAl, derived from measurements (three are those of functionals that match molecular beams, one of them RPBE), the mean absolute error was 0.41 eV (46% of the mean size) in rev-vdW-DF2, 0.50 (55%) in r²SCAN+rVV10, 0.35 (39%) in optB88-vdW and 0.16 (18%) in RPBE. On average rev-vdW-DF2 put the 7 from the gas 0.56 eV (77%) too low, the 5 splittings on the surface 0.29 eV (31%) too low and the 3 recombinations 0.28 eV (22%) too high. In rev-vdW-DF2, 29 differences between them of over 0.2 eV (0.87 on average) were 58% off, and 86% had the right sign. So rev-vdW-DF2 missed our pass mark (0.2 eV and 25%, with differences under 50% off and 85% right in sign). RPBE met it. Trends between faces are barely tested. No measured case had a halogen, a precursor or a large ligand, or was on Mo or a silicide.", "Against 9 binding energies of H, O and small molecules on Ru, Rh and Ir, derived from measurements, the mean absolute error was 0.33 eV (29% of the mean size) in rev-vdW-DF2, 0.49 (43%) in r²SCAN+rVV10, 0.33 (29%) in optB88-vdW and 0.29 (25%) in RPBE. In rev-vdW-DF2, all of them were too strong. RPBE's error is mostly that of NH₃ and two alkanes, which it binds too weakly or not at all. In rev-vdW-DF2, 7 differences between them of over 0.2 eV (0.61 on average) were 25% off, and 100% had the right sign. So rev-vdW-DF2 missed our pass mark (0.2 eV and 25%, with differences under 50% off and 85% right in sign). Trends between faces are barely tested. No measured case had a halogen, a precursor or a large ligand, or was on Mo or a compound."], "this_network": {"fragments": 67, "steps": {"with a saddle": 90, "with no saddle on their lowest proposed path": 1, "with an estimated top": 4, "dropped, since a fragment of theirs falls apart by itself": 8, "left out for want of a value": 3}, "layers": 15, "left_out": ["AlCl* + H* → Al* + HCl*", "AlH3* + NiCl2* → AlH3Cl* + NiCl*", "NH3* + Cl* → NH2* + HCl*"]}, "how_steps_are_given": "Each functional's list is the reaction energy and the barrier (electronic, in eV), and log10 of the rate constant per second at 200, 300 and 400 °C. All are for the bare face, and count from reactants that lie apart, so crowding changes them. A rate is the constant times each reactant's coverage, and a landing's is for one site at its dose's pressure. The bonds and the prefactor are rev-vdW-DF2's, and the prefactor goes with the electronic barrier at 300 °C. The lists of fastest steps rank only scissions, chosen transfers and desorption, and not additions or most other reverse steps, which may be faster.", "cycle": {"simulation": "rev-vdW-DF2's at 50 °C", "outcome": "growth, with solid AlN favoured; the co-reactant by itself, from the clean face, goes on depositing its own metal", "its mean cycle's balance for each Ni atom, to two figures, without traces but with side reactions, which an endless supply of gas can make huge": "0.68 AlH3(N(CH3)3)(g) + 0.51 [NiCl2]2(g) → Ni(s) + 0.63 AlCl3(g) + 0.051 AlHCl2(g) + 0.68 N(CH3)3(g) + H2(g)", "route": "One closed route along that cycle's net flows, for one unit of Ni. Others run beside it, so its net reaction needn't be the balance.", "net": {"reaction": "2/3 AlH3(N(CH3)3)(g) + 1/2 [NiCl2]2(g) → Ni(s) + 2/3 AlCl3(g) + 2/3 N(CH3)3(g) + H2(g)", "electronic energy, and free energy at 200, 300 and 400 °C with each gas at 1 bar, in eV": {"rev-vdW-DF2": [-2.88, -3.44, -3.55, -3.65], "r²SCAN+rVV10": [-2.58, -3.14, -3.25, -3.35], "optB88-vdW": [-2.79, -3.35, -3.45, -3.56], "RPBE": [-2.69, -3.25, -3.36, -3.47]}, "agreement": "The functionals agree on the sign at 300 °C, where they differ by up to 0.30 eV, or 9% of its mean size.", "by_other_methods": {"about": "Enthalpy at 298 K, partly from measurement. The gases and the solid's free atoms are in each method, in Gaussians, with rev-vdW-DF2's vibrations. The atoms condense by their elements' measured enthalpies of sublimation (CRC Handbook, 2000), and a compound forms from its elements in rev-vdW-DF2. It has no spin–orbit coupling, whose lowering of a heavy atom would put deposition further downhill. No rate or simulation uses it. Against the tabulated enthalpies of 12 reductions of gaseous halides and oxides by H₂, the mean absolute error was 0.46 eV (20% of the mean size) in ωB97M-V, 0.55 (23%) in ωB97M(2) and 0.35 (15%) in CCSD(T). So ωB97M-V missed our pass mark (0.5 eV and 15%). On the 26 reactions by which the slabs' methods were checked, the mean absolute error was 0.72 eV (21% of the mean size) in ωB97M-V, 0.85 (25%) in ωB97M(2) and 0.32 (9.4%) in CCSD(T). On the 3 that burn ligands, the mean absolute error was 1.68 eV (2.7% of the mean size) in ωB97M-V, 1.68 (2.7%) in ωB97M(2) and 0.32 (2.1%) in CCSD(T) (on the 1 that gave a value). No scored case had Rh or Ir. The double hybrid ωB97M(2) can break down on Ni and Co complexes: it gives 4.0 eV for Ni(CO)4 → Ni + 4 CO, over twice CCSD(T)'s 1.9. No scored case had Co.", "enthalpy_at_25_°C_eV": {"ωB97M-V": -2.57, "ωB97M(2)": -2.33}}}, "doses": [{"dose": "NiCl2", "sum": "1/2 [NiCl2]2(g) + 2/3 Al* → Ni(s) + 2/3 AlCl3(g)", "steps": [{"step": "[NiCl2]2(g) → 2 NiCl2*", "times": "1/2", "rev-vdW-DF2": [-5.27, 0.0, 3.5, 2.4, 1.1], "r²SCAN+rVV10": [0.0], "optB88-vdW": [-5.24, 0.0, 3.4, 2.2, 0.9], "RPBE": [-3.0, 0.0, 0.0, -1.1, -2.0]}, {"step": "NiCl2* + Al* → AlCl* + NiCl*", "times": "2/3", "note": "Its top is the highest of several saddles.", "rev-vdW-DF2": [-0.39, 0.0, 13.0, 13.1, 13.1], "r²SCAN+rVV10": [-0.39, 0.0, 13.0, 13.1, 13.1], "optB88-vdW": [-0.45, 0.0, 13.0, 13.1, 13.1], "RPBE": [-0.89, 0.0, 13.0, 13.1, 13.1], "bonds_at_the_saddle": "Ni–Cl 2.19 Å, Cl–Al 2.44 Å", "log10_prefactor": 13.1}, {"step": "NiCl2* → NiCl* + Cl*", "times": "1/3", "rev-vdW-DF2": [0.14, 0.32, 9.3, 9.8, 10.3], "r²SCAN+rVV10": [0.07, 0.27, 9.8, 10.3, 10.6], "optB88-vdW": [0.14, 0.32, 9.3, 9.9, 10.3], "RPBE": [0.12, 0.31, 9.4, 10.0, 10.4], "bonds_at_the_saddle": "Ni–Cl 2.81 Å", "log10_prefactor": 12.7}, {"step": "NiCl* → Ni* + Cl*", "rev-vdW-DF2": [0.01, 0.23, 9.9, 10.4, 10.7], "r²SCAN+rVV10": [-0.02, 0.14, 10.9, 11.2, 11.4], "optB88-vdW": [0.05, 0.28, 9.5, 10.0, 10.4], "RPBE": [0.12, 0.37, 8.5, 9.1, 9.6], "bonds_at_the_saddle": "Ni–Cl 2.77 Å", "log10_prefactor": 12.4}, {"step": "AlCl* + Cl* → AlCl2*", "times": "2/3", "rev-vdW-DF2": [0.25, 0.35, 9.1, 9.7, 10.2], "r²SCAN+rVV10": [0.31, 0.39, 8.6, 9.3, 9.8], "optB88-vdW": [0.18, 0.31, 9.5, 10.1, 10.5], "RPBE": [0.11, 0.28, 9.9, 10.4, 10.7], "bonds_at_the_saddle": "Al–Cl 2.40 Å", "log10_prefactor": 12.8}, {"step": "AlCl2* + Cl* → AlCl3*, with no saddle by assumption", "times": "2/3", "note": "Many starts of AlCl3* fell apart as they relaxed on the learned potential PET-MAD, so the simulation lets it split and rejoin with no saddle, beside any path that has one. DFT didn't test that.", "reaction_energy_eV": {"rev-vdW-DF2": 0.24, "r²SCAN+rVV10": 0.22, "optB88-vdW": 0.19, "RPBE": 0.17}}, {"step": "AlCl3* → AlCl3(g)", "times": "2/3", "rev-vdW-DF2": [1.83, 1.83, -2.6, 0.6, 2.8], "r²SCAN+rVV10": [2.25, 2.25, -7.1, -3.1, -0.3], "optB88-vdW": [1.85, 1.85, -2.8, 0.4], "RPBE": [0.68, 0.68, 9.7, 10.7, 11.4], "log10_prefactor": 16.7}, {"step": "Ni* → Ni(s)", "reaction_energy_eV": {"rev-vdW-DF2": -1.17, "r²SCAN+rVV10": -1.26, "optB88-vdW": -1.11, "RPBE": -1.05}}]}, {"dose": "AlH3(N(CH3)3)", "sum": "2/3 AlH3(N(CH3)3)(g) → 2/3 Al* + 2/3 N(CH3)3(g) + H2(g)", "steps": [{"step": "AlH3(N(CH3)3)(g) → AlH3(N(CH3)3)*", "times": "2/3", "rev-vdW-DF2": [-2.93, 0.0, 4.9, 4.9, 4.9], "r²SCAN+rVV10": [-3.25, 0.0, 4.9, 4.9, 4.9], "optB88-vdW": [-2.79, 0.0, 4.9, 4.9, 4.9], "RPBE": [-1.76, 0.0, 4.9, 4.9, 4.9]}, {"step": "AlH3(N(CH3)3)* → AlH(N(CH3)3)* + 2 H*, with no saddle by assumption", "times": "2/3", "note": "Many starts of AlH3(N(CH3)3)* fell apart as they relaxed on the learned potential PET-MAD, so the simulation lets it split and rejoin with no saddle, beside any path that has one. DFT didn't test that.", "reaction_energy_eV": {"rev-vdW-DF2": -0.46, "r²SCAN+rVV10": -0.29, "optB88-vdW": -0.41, "RPBE": -0.42}}, {"step": "AlH(N(CH3)3)* → Al(N(CH3)3)* + H*", "times": "2/3", "rev-vdW-DF2": [-0.28, 0.01, 13.0, 13.1, 13.1], "r²SCAN+rVV10": [-0.21, 0.03, 13.0, 13.1, 13.1], "optB88-vdW": [-0.25, 0.03, 13.0, 13.1, 13.1], "RPBE": [-0.28, 0.01, 13.0, 13.1, 13.1], "bonds_at_the_saddle": "Al–H 2.09 Å", "log10_prefactor": 13.2}, {"step": "Al(N(CH3)3)* → Al* + N(CH3)3*", "times": "2/3", "rev-vdW-DF2": [0.33, 0.96, 3.7, 5.4, 6.6], "r²SCAN+rVV10": [0.31, 1.04, 2.9, 4.7, 6.0], "optB88-vdW": [0.28, 0.91, 4.3, 5.9, 7.0], "RPBE": [0.8, 1.01, 3.2, 4.9, 6.2], "bonds_at_the_saddle": "Al–N 3.50 Å", "log10_prefactor": 13.9}, {"step": "N(CH3)3* → N(CH3)3(g)", "times": "2/3", "rev-vdW-DF2": [1.11, 1.11, 6.0, 7.8, 9.1], "r²SCAN+rVV10": [1.29, 1.29, 4.0, 6.2, 7.7], "optB88-vdW": [1.2, 1.2, 5.0, 7.0, 8.4], "RPBE": [0.0, 0.0, 13.0, 13.1, 13.1], "log10_prefactor": 17.6}, {"step": "2 H* → H2*, with no saddle by assumption", "note": "Many starts of H2* fell apart as they relaxed on the learned potential PET-MAD, so the simulation lets it split and rejoin with no saddle, beside any path that has one. DFT didn't test that.", "reaction_energy_eV": {"rev-vdW-DF2": 0.82, "r²SCAN+rVV10": 0.85, "optB88-vdW": 0.79, "RPBE": 0.76}}, {"step": "H2* → H2(g)", "rev-vdW-DF2": [0.26, 0.26, 11.8, 12.2, 12.4], "r²SCAN+rVV10": [0.35, 0.35, 10.9, 11.4, 11.7], "optB88-vdW": [0.2, 0.2, 12.5, 12.7, 12.9], "RPBE": [0.0, 0.0, 13.0, 13.1, 13.1], "log10_prefactor": 14.4}]}]}, "competing_reactions": {"fastest_steps_of_each_reactant_and_ligand": {"NiCl2*": [{"step": "NiCl2* + Al* → AlCl* + NiCl*", "values": "as above"}, {"step": "NiCl2* → NiCl* + Cl*", "values": "as above"}, {"step": "NiCl2* + H* → NiCl* + HCl*", "note": "Its top is the highest of several saddles.", "rev-vdW-DF2": [1.83, 1.87, -5.4, -1.8, 0.7], "r²SCAN+rVV10": [2.04, 2.1, -7.9, -3.9, -1.1], "optB88-vdW": [1.77, 1.78, -4.5, -1.0], "RPBE": [1.53, 1.53, -1.3, 1.8, 3.9], "bonds_at_the_saddle": "Ni–Cl 3.53 Å, Cl–H 1.30 Å", "log10_prefactor": 14.6}, {"step": "NiCl2* → NiCl2(g)", "rev-vdW-DF2": [3.18, 3.18, -16.5, -10.7, -6.7], "r²SCAN+rVV10": [3.24, 3.24, -17.1, -11.3, -7.2], "optB88-vdW": [3.14, 3.14, -16.1, -10.4, -6.4], "RPBE": [1.83, 1.83, -2.2, 1.1, 3.3], "log10_prefactor": 17.2}], "AlH3(N(CH3)3)*": [{"step": "AlH3(N(CH3)3)* → AlH2(N(CH3)3)* + H*", "rev-vdW-DF2": [-0.25, 0.01, 13.0, 13.1, 13.1], "r²SCAN+rVV10": [-0.17, 0.03, 12.9, 12.9, 13.0], "optB88-vdW": [-0.24, 0.02, 13.0, 13.1, 13.1], "RPBE": [-0.21, 0.02, 13.0, 13.0, 13.1], "bonds_at_the_saddle": "Al–H 2.01 Å", "log10_prefactor": 13.2}, {"step": "AlH3(N(CH3)3)* → AlH(N(CH3)3)* + 2 H*, with no saddle by assumption", "values": "as above"}, {"step": "AlH3(N(CH3)3)* → AlH3* + N(CH3)3*", "note": "Its lowest proposed path only rose, with no saddle, so the barrier is a lower bound for that path.", "rev-vdW-DF2": [0.74, 1.55, -2.1, 0.6, 2.6], "r²SCAN+rVV10": [0.76, 1.75, -4.2, -1.1, 1.2], "optB88-vdW": [0.7, 1.57, -2.3, 0.5, 2.5], "RPBE": [1.15, 1.15, 1.0, 3.1, 4.6], "log10_prefactor": 14.3}, {"step": "AlH3(N(CH3)3)* → AlH3(N(CH3)3)(g)", "rev-vdW-DF2": [2.93, 2.93, -13.6, -8.3, -4.6], "r²SCAN+rVV10": [3.25, 3.25, -17.0, -11.1, -7.0], "optB88-vdW": [2.79, 2.79, -12.1, -7.1, -3.5], "RPBE": [1.76, 1.76, -1.1, 2.1, 4.2], "log10_prefactor": 17.5}], "N(CH3)3*": [{"step": "N(CH3)3* → N(CH3)3(g)", "values": "as above"}, {"step": "N(CH3)3* → CH3N(CH2)CH3* + H*", "rev-vdW-DF2": [-0.05, 0.81, 5.7, 6.9, 7.8], "r²SCAN+rVV10": [-0.05, 0.85, 5.2, 6.5, 7.4], "optB88-vdW": [0.09, 0.92, 4.5, 5.9, 7.0], "RPBE": [0.26, 1.01, 3.5, 5.1, 6.3], "bonds_at_the_saddle": "C–H 1.51 Å", "log10_prefactor": 14.0}]}, "the_precursor_alone": {"about": "One dose and purge of the precursor on the clean face at 400 °C, in rev-vdW-DF2's simulation.", "gases_given_off_less_taken_up_per_nm2": {"NiCl2(g)": -6.2, "Cl2(g)": 2.3, "[NiCl2]2(g)": -0.019}, "left_on_each_nm2": {"Cl*": 7.7}, "doubt": "For its gases to leave at 400 °C, the model's crowding has to weaken their binding: Cl2's by at least 2.2 eV. On a real face they may stay, or react in another way.", "one_of_its_routes": "NiCl2(g) → Ni(s) + 2 Cl*", "steps": [{"step": "NiCl2(g) → NiCl2*", "rev-vdW-DF2": [-3.18, 0.0, 3.4, 3.8, 3.8], "r²SCAN+rVV10": [-3.24, 0.0, 3.2, 3.8, 3.8], "optB88-vdW": [-3.14, 0.0, 3.5, 3.8, 3.8], "RPBE": [-1.83, 0.0, 3.9, 3.8, 3.8]}, {"step": "NiCl2* → NiCl* + Cl*", "values": "as above"}, {"step": "NiCl* → Ni* + Cl*", "values": "as above"}, {"step": "Ni* → Ni(s)", "values": "as above"}]}, "by_thermodynamics": {"about": "Each reactant's most favourable overall reaction by itself or with the film, whatever its rate, among the calculated solids and this network's gases, by rev-vdW-DF2's free energy at 300 °C.", "NiCl2": {"reaction": "NiCl2(g) → NiCl2(s)", "electronic energy, and free energy at 200, 300 and 400 °C with each gas at 1 bar, in eV": {"rev-vdW-DF2": [-2.03, -1.04, -0.84, -0.64], "r²SCAN+rVV10": [-2.61, -1.61, -1.41, -1.22], "optB88-vdW": [-2.18, -1.18, -0.99, -0.79], "RPBE": [-0.91, 0.09, 0.29, 0.48]}, "agreement": "The functionals disagree on the sign at 300 °C, where they differ by up to 1.70 eV, or 193% of its mean size."}, "AlH3(N(CH3)3)": {"reaction": "AlH3(N(CH3)3)(g) → AlN(s) + 3 CH4(g)", "electronic energy, and free energy at 200, 300 and 400 °C with each gas at 1 bar, in eV": {"rev-vdW-DF2": [-4.87, -5.97, -6.21, -6.44], "r²SCAN+rVV10": [-5.29, -6.39, -6.63, -6.86], "optB88-vdW": [-4.94, -6.04, -6.27, -6.5], "RPBE": [-4.98, -6.09, -6.32, -6.55]}, "agreement": "The functionals agree on the sign at 300 °C, where they differ by up to 0.42 eV, or 7% of its mean size."}}, "decomposition_in_the_gas": {"method": "Single points in Gaussian bases in our DFT code, on PBE0-D3(BJ) structures, for the single steps that a search with the learned potential OrbMol-v2 found likeliest. Saddles have transition-state theory's rates, and bonds that break without one a ceiling, from rejoining at every collision. The rates are for 10 Pa of the vapour in 100 Pa of N2, and are forward ones alone, so less is lost where the products rejoin. Surfaces, chains and routes of several steps aren't counted, and can be far faster. Against 5 measured rates of silanes' and aluminium alkyls' eliminations at high pressure, the rates were off by a mean factor of 18.1 in ωB97M-V, 19.8 in PBE0-D3(BJ) and 86.0 in r²SCAN-D4. As free-energy barriers, in ωB97M-V, 8 differences between them of over 0.2 eV (0.68 on average) were 29% off, and 100% had the right sign. So ωB97M-V missed our pass mark (tenfold, with differences under 50% off and 85% right in sign). No transition metal's rate was checked, nor the slowing at low pressure. These rates aren't in the simulation.", "NiCl2": {"fastest_at_400_°C": "NiCl2 → NiCl + Cl", "doubts": ["These are the rates of the route through single NiCl2 alone, and neither the vapour's rate nor a ceiling on it: at 300 °C it's mostly oligomers, which may decompose far faster by themselves."], "log10 of the calculated channels' forward rate per second at 200, 300 and 400 °C": {"ωB97M-V": [-29.8, -21.9, -16.8], "PBE0-D3(BJ)": [-31.4, -23.2, -17.9], "r²SCAN-D4": [-35.1, -26.2, -20.6], "ωB97M(2)": [-28.6, -20.9, -16.0], "CCSD(T)": [-32.5, -24.1, -18.7]}, "notes_on_the_results": {"doubts": ["The splitting of Ni2Cl4 isn't counted as decomposition. In ωB97M-V, under 0.1% of the formula units in 10 Pa are single NiCl2 at 100 °C, and 96.7% at 400 °C. The total lacks their reactions with each other, and the oligomers' own channels."]}}, "AlH3(N(CH3)3)": {"fastest_at_400_°C": "AlH3(N(CH3)3) → AlH3 + N(CH3)3", "log10 of a ceiling on the calculated channels' forward rate per second at 200, 300 and 400 °C": {"ωB97M-V": [2.3, 4.2, 5.3], "PBE0-D3(BJ)": [2.3, 4.2, 5.3], "r²SCAN-D4": [2.0, 4.1, 5.2], "ωB97M(2)": [2.2, 4.2, 5.3], "CCSD(T)": [2.1, 4.1, 5.3]}}}}, "simulated_growth": {"about": "Simulated every 25 °C. Growth is the metal's atoms a nm² in the last cycle, and counts from 0.15. It's unlimited, as in chemical vapour deposition, if it's over 30 or if a dose of the precursor by itself still deposits over a quarter as much after 200 to 1,900 s of it, on the shared steps, which lack any traps or routes that this cycle's add. That deposit may then still be changing, by tenfold or more. What one reactant deposits otherwise is named at about that share, and etching is a net loss of the metal. Such rates assume an endless supply of gas. Self-limited growth needn't be saturated, since the cycle may clear the residues that stop a reactant by itself. A window is where growth is self-limited, the metal's share of the deposit is within 9 at.% of the film's, the precursor doesn't go on depositing with its residues, and no foreign solid is named. One is named only if it's favoured at the end of every dose (in unlimited growth, of the precursor's), among the elements and the incomplete set of compounds, nearly all binary, that were calculated. The face also has to hold over one atom a nm² of each of its foreign elements, even if only in whole ligands, so a solid may be favoured within a window too. Of several, the one that gains most for each of its atoms is named, though another may be more stable. Where the cycles swing, and no solid passes that test in all of them, one that passes it in over half of them is named. All four functionals put every checked deposition from a halide, a carbonyl or RuO4 too far uphill, by about half of its enthalpy's mean size, so a lack of growth, or etching, may be false even where they agree.", "doubt": "For this halide the functionals may err downhill. rev-vdW-DF2's enthalpy of NiCl2(g) → Ni(s) + Cl2(g) at 25 °C is 0.29 eV, 63% under CCSD(T)'s 0.78 (which uses the metal's measured sublimation), and optB88-vdW's is near it. So their growth, above all by the precursor alone, may be false or begin too cold. AlCl or AlCl3 leaves as fast as its vapour pressure in the model allows at 175 to 250 °C in rev-vdW-DF2; 50 to 75 and 275 to 375 °C in r²SCAN+rVV10; 150 to 225 °C in optB88-vdW; 100 °C in RPBE. That rate is an upper bound, and the pressure can be several powers of ten off, so any etching, onset or end of growth there is unsure. In rev-vdW-DF2 NiCl2's dose is over 10,000 times its vapour pressure at 50 to 275 °C, so it would probably just condense there. The model doesn't let it, so any growth there may be false. At 200 °C in rev-vdW-DF2; 300 to 325 °C in r²SCAN+rVV10; 175 °C in optB88-vdW the cycles don't settle, but swing, and their mean is given. Such swings need the model's uniform layer, and may not be real. Whether rev-vdW-DF2 has a window rests on which adsorbates are assumed to crowd each other.", "rev-vdW-DF2": {"outcomes": {"50 °C": "growth, with solid AlN favoured; the co-reactant by itself, from the clean face, goes on depositing its own metal", "75 °C": "no growth of Ni, with solid C favoured; the co-reactant by itself, from the clean face, goes on depositing its own metal", "100 to 125 °C": "no growth of Ni, with solid NiAl favoured; the co-reactant by itself, from the clean face, goes on depositing its own metal", "150 °C": "no growth of Ni, with solid C favoured; the co-reactant by itself, from the clean face, goes on depositing its own metal", "175 to 200 °C": "growth, with solid NiAl favoured; the co-reactant by itself, from the clean face, goes on depositing its own metal", "225 °C": "the cycles deposit an excess of the co-reactant's metal, off the film's composition, with solid NiAl favoured; the co-reactant by itself, from the clean face, goes on depositing its own metal", "250 to 650 °C": "unlimited growth, off the film's composition, with solid C favoured; the co-reactant by itself, from the clean face, goes on depositing its own metal"}, "°C": [100, 150, 200, 250, 300, 350, 400], "Ni in a cycle": [0, 0.017, 2.6, 40, 40, 38, 39], "Al in a cycle": [0, -0.034, 0, 570000, 4400000, 11000000, 11000000], "Ni from the precursor alone": [0.02, 0, 0, 0, 0.053, 0.41, 2.3], "atoms from AlH3(N(CH3)3) alone, in one dose after a long exposure of the clean face": [430, 12000, 170000, 1400000, 8300000, 11000000, 11000000], "where_the_layer_swings_from_cycle_to_cycle_so_that_the_last_ones'_mean_is_given": "50 and 175 to 200 °C"}, "r²SCAN+rVV10": {"outcomes": {"50 °C": "growth, with solid AlCl3 favoured; the co-reactant by itself, from the clean face, goes on depositing its own metal", "75 °C": "growth, with solid C favoured; the co-reactant by itself, from the clean face, goes on depositing its own metal", "100 to 200 °C": "no growth of Ni, with solid C favoured; the co-reactant by itself, from the clean face, goes on depositing its own metal", "225 to 275 °C": "no growth of Ni, with solid AlN favoured; the co-reactant by itself, from the clean face, goes on depositing its own metal", "300 °C": "the cycles deposit an excess of the co-reactant's metal, off the film's composition, with solid C favoured; the co-reactant by itself, from the clean face, goes on depositing its own metal", "325 to 375 °C": "the cycles deposit an excess of the co-reactant's metal, off the film's composition, with solid NiAl favoured; the co-reactant by itself, from the clean face, goes on depositing its own metal", "400 to 650 °C": "unlimited growth, off the film's composition, with solid C favoured; the co-reactant by itself, from the clean face, goes on depositing its own metal"}, "°C": [100, 150, 200, 250, 300, 350, 400], "Ni in a cycle": [0, 0, 0, 0, 0.4, 5.2, 42], "Al in a cycle": [0, 0, 0, -0.0081, 8400, 3300000, 11000000], "Ni from the precursor alone": [0.013, 0, 0, 0, 0, 0, 0], "atoms from AlH3(N(CH3)3) alone, in one dose after a long exposure of the clean face": [38, 1500, 25000, 250000, 1700000, 8600000, 11000000], "where_the_layer_swings_from_cycle_to_cycle_so_that_the_last_ones'_mean_is_given": "300 to 325 °C"}, "optB88-vdW": {"outcomes": {"50 to 150 °C": "no growth of Ni, with solid C favoured; the co-reactant by itself, from the clean face, goes on depositing its own metal", "175 °C": "the cycles deposit an excess of the co-reactant's metal, off the film's composition, with solid C favoured; the co-reactant by itself, from the clean face, goes on depositing its own metal", "200 to 225 °C": "the cycles deposit an excess of the co-reactant's metal, off the film's composition, with solid NiAl favoured; the co-reactant by itself, from the clean face, goes on depositing its own metal", "250 to 650 °C": "unlimited growth, off the film's composition, with solid C favoured; the co-reactant by itself, from the clean face, goes on depositing its own metal"}, "°C": [100, 150, 200, 250, 300, 350, 400], "Ni in a cycle": [0.011, 0.051, 4.1, 39, 39, 38, 39], "Al in a cycle": [-0.0097, 0, 900, 2400000, 12000000, 11000000, 11000000], "Ni from the precursor alone": [0.017, 0, 0, 0, 0.028, 0.22, 1.1], "atoms from AlH3(N(CH3)3) alone, in one dose after a long exposure of the clean face": [2400, 56000, 650000, 4800000, 12000000, 11000000, 11000000], "still_changing_in_the_last_cycle": "150 °C", "earlier_cycles_that_did_grow_where_the_last_doesn't,_if_ten_or_more": {"125 °C": 12}, "where_the_layer_swings_from_cycle_to_cycle_so_that_the_last_ones'_mean_is_given": "175 and 275 °C", "at_150_°C_where_the_cycles_give_no_growth": {"left_on_each_nm2": {"Al*": 14, "AlCl*": 10, "Cl*": 6.4, "CN*": 1.3}, "most_limiting_step": "AlCl* → AlCl(g), in the dose and purge of AlH3(N(CH3)3). Its barrier on the bare face is 2.91 eV. Made ten times faster both ways, it raises the growth a few cycles later from 0.059 to 0.61, the most of 2 tried that pile up no residue. Over the last 20 of 200 more cycles the mean growth is 2.5 with that haste, and 0.053 without. The gas's vapour pressure may be what limits it."}}, "RPBE": {"outcomes": {"50 °C": "growth, with solid Ni3Al favoured; the co-reactant by itself, from the clean face, goes on depositing its own metal", "75 °C": "growth; the co-reactant by itself, from the clean face, goes on depositing its own metal", "100 °C": "growth, off the film's composition, with solid NiAl favoured; the co-reactant by itself, from the clean face, goes on depositing its own metal", "125 to 650 °C": "unlimited growth, off the film's composition; the co-reactant by itself, from the clean face, goes on depositing its own metal"}, "°C": [100, 150, 200, 250, 300, 350, 400], "Ni in a cycle": [11, 38, 38, 38, 41, 41, 40], "Al in a cycle": [6.4, 1900, 38000, 450000, 3000000, 11000000, 11000000], "Ni from the precursor alone": [0, 0, 0, 0, 0, 0, 0], "atoms from AlH3(N(CH3)3) alone, in one dose after a long exposure of the clean face": [94, 3200, 51000, 480000, 3100000, 11000000, 11000000]}, "rev-vdW-DF2, if every adsorbate crowds every other": {"50 °C": "no growth of Ni, with solid Ni5Al3 favoured", "75 to 150 °C": "no growth of Ni, with solid NiAl favoured", "175 °C": "no growth of Ni, with solid Ni3Al favoured", "200 °C": "no growth of Ni, with solid Ni5Al3 favoured", "225 °C": "no growth of Ni, with solid Ni3Al favoured", "250 to 425 °C": "self-limited growth", "450 to 650 °C": "unlimited growth"}, "rev-vdW-DF2, if a metal atom can join or leave the film with one halogen, as at a kink": {"50 °C": "growth, with solid C favoured; the co-reactant by itself, from the clean face, goes on depositing its own metal", "75 °C": "no growth of Ni, with solid C favoured; the co-reactant by itself, from the clean face, goes on depositing its own metal", "100 to 125 °C": "no growth of Ni, with solid NiAl favoured; the co-reactant by itself, from the clean face, goes on depositing its own metal", "150 °C": "no growth of Ni, with solid C favoured; the co-reactant by itself, from the clean face, goes on depositing its own metal", "175 °C": "the cycles deposit an excess of the co-reactant's metal, off the film's composition, with solid C favoured; the co-reactant by itself, from the clean face, goes on depositing its own metal", "200 °C": "growth, with solid NiAl favoured; the co-reactant by itself, from the clean face, goes on depositing its own metal", "225 °C": "the cycles deposit an excess of the co-reactant's metal, off the film's composition, with solid NiAl favoured; the co-reactant by itself, from the clean face, goes on depositing its own metal", "250 to 650 °C": "unlimited growth, off the film's composition, with solid C favoured; the co-reactant by itself, from the clean face, goes on depositing its own metal"}}, "one_simulated_cycle": {"about": "The mean of the last 30 of the 100 cycles, which swing, of rev-vdW-DF2's simulation at 50 °C, on each nm². Only the largest amounts are given.", "doses": [{"dose": "NiCl2", "gases_given_off_less_taken_up": {"AlCl3(g)": 0.66, "AlH3(N(CH3)3)(g)": 0.5, "H2(g)": 0.28, "AlHCl2(g)": 0.13, "NiCl2(g)": 0.037}, "left_after_its_purge": {"AlCl*": 9.5, "Al*": 5.1, "CH3NC*": 2.8, "H*": 2.8, "Cl*": 0.83}}, {"dose": "AlH3(N(CH3)3)", "gases_given_off_less_taken_up": {"H2(g)": 2.5, "AlH3(N(CH3)3)(g)": -2.4, "N(CH3)3(g)": 1.9, "AlCl3(g)": 1.1, "AlHCl2(g)": 0.009}, "left_after_its_purge": {"AlCl*": 7.9, "Al*": 7.4, "H*": 5.0, "CH3NC*": 2.8, "Al(N(CH3)3)*": 0.5}}]}, "simulated_window_up_to_400_°C": {"rev-vdW-DF2": "none", "r²SCAN+rVV10": "none", "optB88-vdW": "none", "RPBE": "none", "agreement": "No functional has one.", "rev-vdW-DF2, if every adsorbate crowds every other": "250 to 400 °C", "rev-vdW-DF2, if the steps whose tops weren't found have no barrier": "none", "rev-vdW-DF2, if a metal atom can join or leave the film with one halogen, as at a kink": "none"}}